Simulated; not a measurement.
{"material": "amorphous Al₀.₅Ti₀.₅O₁.₀₇N₀.₄₆ on Ge₇Sn", "family": "amorphous insulators on silicon, germanium and other cubic channels", "design": {"channel": "Ge7Sn", "host": "Al", "guest": "Ti", "share": 0.5, "nitrogen": 0.3}, "what": "one cell of amorphous Al₀.₅Ti₀.₅O₁.₀₇N₀.₄₆", "formula": "Al23Ti23N21O49", "method": "Quenched from the melt with the learned potential PET-MAD, which also gave the vibrations, and relaxed with its cell in r²SCAN (our DFT code). The gap with vibrations is from one snapshot, so its difference from the gap at rest is noisy. A gap is at Γ. It passes over one filled level for every 20 anions, and up to as many empty ones that are spread over fewer than ten atoms. The optical permittivity is from r²SCAN in VASP.", "check_against_measurements": {"summary": "This method failed its check, against internal photoemission from one group on 12 channels and photoemission from seven groups on silicon. Between channels, a change in the insulator's conduction edge over the channel's valence edge was 0.68 eV off (root mean square), where 0.5 was allowed and predicting no change gives 0.70. A change of insulator was 0.69 eV off for electrons, against 0.64, and 0.87 for holes, against 0.92. Without silica, both were about twice as far off as predicting no change. Against internal photoemission, the conduction edges of insulators other than silica lay 0.5 eV too low on silicon, on average, and 0.5 eV too high on germanium. Barriers for holes were 0.7 eV too high on average, and Al₂O₃'s and HfO₂'s on silicon 0.9 to 2.3 eV too high. Nine of the alloy channels weren't compared, SiGe among them. The channel's gap, which the barrier for electrons subtracts, is unchecked, as are the density, the permittivity and the bonds.", "properties": {}}, "caveats": ["By our own rule, a cell is partly crystallised if its cations' strongest Bragg peak is over half a perfect crystal's. Glassy ones have 0.15 to 0.4 of it, and some lie between.", "The hybrid's gaps of these glasses can miss those of real films by about 2 eV either way. Silica's is 9.9 eV against a measured 8.9 (Afanas'ev and Stesmans, 2000)."], "quench_ps": 13.8, "partly_crystallised": false, "density_g_cm3": 3.288, "optical_permittivity_zz": 4.472, "gap_ev": {"r2scan": 2.43, "hse06": 3.385, "dielectric_dependent_pbe0": 3.92, "dielectric_dependent_pbe0_with_vibrations": 3.91}, "cations": {"Al": {"anions_around": 4.304, "median_bond_angstrom": 1.823}, "Ti": {"anions_around": 5.348, "median_bond_angstrom": 1.982}}, "largest_force_left_ev_angstrom": 0.038, "structure_from_learned_potential": {"lattice_angstrom": [[11.256, 0.0, 0.0], [0.0, 11.256, 0.0], [0.0, 0.0, 11.256]], "sites_fractional": [["N", 0.1022, 0.9076, 0.6027], ["O", 0.5222, 0.5609, 0.5759], ["N", 0.968, 0.9948, 0.1786], ["O", 0.1831, 0.88, 0.0857], ["N", 0.9948, 0.4355, 0.057], ["O", 0.0473, 0.0273, 0.9047], ["O", 0.5217, 0.3809, 0.719], ["Ti", 0.5689, 0.9615, 0.1187], ["O", 0.647, 0.5187, 0.8574], ["O", 0.63, 0.9557, 0.3126], ["O", 0.2956, 0.5306, 0.7034], ["N", 0.1286, 0.3829, 0.6012], ["O", 0.4948, 0.1001, 0.7444], ["N", 0.9052, 0.7784, 0.7593], ["Al", 0.0437, 0.1809, 0.9404], ["O", 0.6635, 0.7157, 0.4358], ["Ti", 0.2703, 0.2669, 0.0133], ["Al", 0.0495, 0.6282, 0.3945], ["O", 0.3044, 0.93, 0.4334], ["Ti", 0.9349, 0.2951, 0.1323], ["O", 0.944, 0.0834, 0.4898], ["Ti", 0.671, 0.8058, 0.576], ["Ti", 0.0171, 0.7161, 0.8756], ["Al", 0.6746, 0.3836, 0.2568], ["Ti", 0.1442, 0.5637, 0.1424], ["Ti", 0.387, 0.4851, 0.1469], ["Al", 0.5522, 0.2459, 0.7913], ["O", 0.0061, 0.2248, 0.2831], ["O", 0.5739, 0.1272, 0.165], ["Al", 0.1377, 0.9681, 0.7676], ["Al", 0.0975, 0.2737, 0.7191], ["Al", 0.5788, 0.0301, 0.6304], ["O", 0.1192, 0.6275, 0.9955], ["O", 0.4199, 0.2332, 0.9083], ["Ti", 0.6367, 0.5284, 0.0115], ["Ti", 0.768, 0.8459, 0.8072], ["Al", 0.2927, 0.1046, 0.385], ["O", 0.2844, 0.9752, 0.8418], ["N", 0.7505, 0.9538, 0.0937], ["O", 0.0462, 0.6575, 0.564], ["Ti", 0.8148, 0.3054, 0.6482], ["N", 0.7627, 0.4591, 0.624], ["Al", 0.9757, 0.7968, 0.6115], ["N", 0.1319, 0.8086, 0.8301], ["N", 0.8891, 0.1904, 0.9984], ["Al", 0.8974, 0.1882, 0.3921], ["O", 0.2661, 0.6886, 0.5018], ["O", 0.4487, 0.0809, 0.3827], ["N", 0.2348, 0.4331, 0.0542], ["Ti", 0.1463, 0.5457, 0.6508], ["Al", 0.4041, 0.0672, 0.8876], ["Al", 0.0797, 0.1089, 0.2096], ["Al", 0.7736, 0.1583, 0.8838], ["N", 0.0082, 0.6312, 0.213], ["N", 0.42, 0.9049, 0.1978], ["O", 0.3051, 0.2624, 0.337], ["O", 0.7767, 0.1326, 0.3103], ["Ti", 0.456, 0.8925, 0.3749], ["N", 0.4275, 0.4972, 0.3213], ["O", 0.4032, 0.3135, 0.1233], ["Al", 0.2414, 0.8479, 0.9403], ["Ti", 0.6093, 0.1188, 0.3666], ["O", 0.7136, 0.2117, 0.7394], ["O", 0.363, 0.3708, 0.5179], ["O", 0.6231, 0.3803, 0.1038], ["O", 0.9336, 0.8116, 0.0108], ["Ti", 0.303, 0.6093, 0.3612], ["Al", 0.416, 0.4596, 0.6361], ["O", 0.7697, 0.5977, 0.0942], ["O", 0.4528, 0.7255, 0.3644], ["O", 0.8922, 0.5984, 0.4097], ["O", 0.1799, 0.1586, 0.4801], ["O", 0.1146, 0.1184, 0.7011], ["Ti", 0.2005, 0.3485, 0.4537], ["O", 0.8537, 0.3074, 0.4818], ["Al", 0.0788, 0.0637, 0.5555], ["O", 0.8417, 0.8156, 0.5227], ["Ti", 0.7533, 0.7768, 0.0866], ["N", 0.8353, 0.3867, 0.2303], ["O", 0.5964, 0.7828, 0.1323], ["Ti", 0.5343, 0.2366, 0.0588], ["O", 0.6694, 0.7031, 0.6946], ["O", 0.3176, 0.0971, 0.039], ["O", 0.6371, 0.2236, 0.931], ["Ti", 0.9166, 0.9792, 0.0106], ["N", 0.2923, 0.6373, 0.1883], ["Ti", 0.4242, 0.7392, 0.1189], ["O", 0.1143, 0.2013, 0.0849], ["N", 0.8422, 0.8047, 0.2524], ["Al", 0.1927, 0.8288, 0.4866], ["N", 0.1644, 0.5011, 0.3737], ["Ti", 0.8062, 0.972, 0.246], ["O", 0.0607, 0.5505, 0.7941], ["O", 0.5728, 0.2843, 0.3323], ["O", 0.6356, 0.1276, 0.5224], ["O", 0.2127, 0.0533, 0.259], ["O", 0.9418, 0.2844, 0.7428], ["Al", 0.2876, 0.9819, 0.1428], ["Al", 0.4331, 0.343, 0.3749], ["Ti", 0.7997, 0.4673, 0.4562], ["Al", 0.6379, 0.537, 0.6972], ["O", 0.5193, 0.9983, 0.9734], ["Al", 0.5493, 0.5991, 0.4172], ["N", 0.4903, 0.5809, 0.0642], ["N", 0.0888, 0.7924, 0.3597], ["Ti", 0.1083, 0.4568, 0.9341], ["O", 0.6948, 0.9369, 0.6838], ["O", 0.8053, 0.0024, 0.8738], ["O", 0.708, 0.7622, 0.9308], ["Ti", 0.0233, 0.8101, 0.2134], ["Al", 0.8936, 0.5258, 0.1597], ["O", 0.3748, 0.7789, 0.9779], ["N", 0.151, 0.2929, 0.8763], ["Al", 0.8131, 0.7328, 0.3916], ["N", 0.6671, 0.4947, 0.3735], ["O", 0.5329, 0.902, 0.5396]]}, "structure_after_r2scan": {"lattice_angstrom": [[11.404, -0.053, 0.144], [-0.053, 11.029, 0.17], [0.144, 0.17, 11.245]], "sites_fractional": [["N", 0.0991, 0.9062, 0.6036], ["O", 0.5223, 0.56, 0.5741], ["N", 0.97, 0.9913, 0.1752], ["O", 0.177, 0.8745, 0.0915], ["N", 0.9907, 0.434, 0.0492], ["O", 0.0471, 0.029, 0.9039], ["O", 0.5261, 0.3818, 0.7173], ["Ti", 0.569, 0.9653, 0.1241], ["O", 0.6522, 0.5076, 0.8552], ["O", 0.6182, 0.9545, 0.3152], ["O", 0.2999, 0.5268, 0.7088], ["N", 0.1346, 0.393, 0.5967], ["O", 0.4981, 0.0977, 0.7486], ["N", 0.9012, 0.7728, 0.7631], ["Al", 0.0452, 0.185, 0.9395], ["O", 0.6619, 0.7206, 0.4384], ["Ti", 0.2724, 0.2651, 0.009], ["Al", 0.0495, 0.6267, 0.3918], ["O", 0.3024, 0.9297, 0.4374], ["Ti", 0.9291, 0.2916, 0.1292], ["O", 0.94, 0.0828, 0.496], ["Ti", 0.6673, 0.8033, 0.581], ["Ti", 0.0169, 0.7119, 0.8763], ["Al", 0.6728, 0.3937, 0.2501], ["Ti", 0.1544, 0.5614, 0.1493], ["Ti", 0.3943, 0.482, 0.1428], ["Al", 0.556, 0.244, 0.7935], ["O", 0.0014, 0.2218, 0.2797], ["O", 0.5792, 0.1342, 0.1639], ["Al", 0.1384, 0.9718, 0.7654], ["Al", 0.1014, 0.2813, 0.7182], ["Al", 0.579, 0.0266, 0.6349], ["O", 0.1235, 0.6284, 0.9974], ["O", 0.4245, 0.2352, 0.9077], ["Ti", 0.6419, 0.5712, 0.993], ["Ti", 0.763, 0.8332, 0.8128], ["Al", 0.2909, 0.1025, 0.3842], ["O", 0.2818, 0.9787, 0.8394], ["N", 0.7518, 0.9554, 0.0976], ["O", 0.0417, 0.6595, 0.5607], ["Ti", 0.8223, 0.3041, 0.6477], ["N", 0.7618, 0.4571, 0.6188], ["Al", 0.9695, 0.7954, 0.6116], ["N", 0.1276, 0.8119, 0.8324], ["N", 0.8891, 0.1872, 0.9948], ["Al", 0.8946, 0.1862, 0.393], ["O", 0.2559, 0.6756, 0.5121], ["O", 0.4466, 0.084, 0.3867], ["N", 0.2358, 0.433, 0.0589], ["Ti", 0.1592, 0.5571, 0.6445], ["Al", 0.4036, 0.0653, 0.8913], ["Al", 0.08, 0.1083, 0.2089], ["Al", 0.7744, 0.156, 0.8833], ["N", 0.0114, 0.629, 0.2114], ["N", 0.4172, 0.9043, 0.2012], ["O", 0.3092, 0.2648, 0.3362], ["O", 0.7769, 0.1274, 0.3147], ["Ti", 0.4568, 0.8953, 0.3777], ["N", 0.4309, 0.4983, 0.3187], ["O", 0.3995, 0.3094, 0.1172], ["Al", 0.2344, 0.8495, 0.9417], ["Ti", 0.6083, 0.1198, 0.368], ["O", 0.7183, 0.2077, 0.7374], ["O", 0.364, 0.3672, 0.5199], ["O", 0.6151, 0.3958, 0.1043], ["O", 0.9235, 0.8069, 0.008], ["Ti", 0.3084, 0.6068, 0.3599], ["Al", 0.4157, 0.4561, 0.6364], ["O", 0.7724, 0.5979, 0.1011], ["O", 0.448, 0.7254, 0.3769], ["O", 0.8938, 0.5974, 0.4115], ["O", 0.1745, 0.1614, 0.4742], ["O", 0.1145, 0.1228, 0.697], ["Ti", 0.2025, 0.3472, 0.4514], ["O", 0.8552, 0.3073, 0.4801], ["Al", 0.0742, 0.0654, 0.5559], ["O", 0.8389, 0.8149, 0.5245], ["Ti", 0.7563, 0.7763, 0.1018], ["N", 0.8323, 0.3826, 0.2271], ["O", 0.5968, 0.7817, 0.1356], ["Ti", 0.5427, 0.2514, 0.0592], ["O", 0.6666, 0.6951, 0.7003], ["O", 0.3107, 0.0913, 0.0345], ["O", 0.6406, 0.2241, 0.9295], ["Ti", 0.9151, 0.9781, 0.0045], ["N", 0.2972, 0.6392, 0.1888], ["Ti", 0.4254, 0.7426, 0.1122], ["O", 0.113, 0.2016, 0.0816], ["N", 0.8402, 0.8015, 0.2533], ["Al", 0.1896, 0.8244, 0.4894], ["N", 0.1662, 0.5012, 0.3621], ["Ti", 0.8138, 0.9732, 0.2443], ["O", 0.0691, 0.5563, 0.7928], ["O", 0.5751, 0.2884, 0.3333], ["O", 0.6341, 0.1267, 0.5229], ["O", 0.2114, 0.0539, 0.2591], ["O", 0.9469, 0.2904, 0.7419], ["Al", 0.2843, 0.9768, 0.1458], ["Al", 0.4357, 0.341, 0.3781], ["Ti", 0.7952, 0.4659, 0.4512], ["Al", 0.6334, 0.5251, 0.6951], ["O", 0.5178, 0.996, 0.9791], ["Al", 0.5505, 0.6025, 0.418], ["N", 0.486, 0.5862, 0.0521], ["N", 0.0963, 0.7936, 0.3545], ["Ti", 0.1127, 0.4624, 0.9353], ["O", 0.6934, 0.9313, 0.69], ["O", 0.8028, 0.996, 0.8751], ["O", 0.6973, 0.7364, 0.9375], ["Ti", 0.0309, 0.8095, 0.2109], ["Al", 0.8972, 0.5257, 0.1562], ["O", 0.3695, 0.7887, 0.9758], ["N", 0.1564, 0.2975, 0.8733], ["Al", 0.8109, 0.7306, 0.3967], ["N", 0.669, 0.5043, 0.3657], ["O", 0.5313, 0.8993, 0.5479]]}, "run_times": ["r²SCAN and HSE06 on the channel's crystal in our DFT code (8 atoms): 55 s on 16 vCPUs (Intel Xeon).", "melt, quench and vibrations of the glass with PET-MAD, 6 runs (116 atoms): 3,328 to 3,561 s each on 4 vCPUs (AMD EPYC).", "r²SCAN relaxation of the glass in our DFT code, 6 runs (116 atoms): 139 to 421 s each on 16 vCPUs (AMD EPYC, Intel Xeon).", "levels of the glass in our DFT code, once with HSE06 and twice with dielectric-dependent PBE0, 6 runs (116 atoms): 267 to 682 s each on 16 vCPUs (AMD EPYC, Intel Xeon).", "melt and quench of the insulator on the channel with PET-MAD, 10 runs (253 atoms): 645 to 1,975 s each on 16 vCPUs (AMD EPYC, Intel Xeon).", "r²SCAN relaxation of the stack in our DFT code, 10 runs (253 atoms): 251 to 527 s each on 16 vCPUs (AMD EPYC, Intel Xeon)."]}